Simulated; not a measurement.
{"formula": "MnWO4", "space_group": "P2/c", "property": "relaxed structure and ground state", "method": {"name": "PBEsol", "program": "VASP 6.6.1", "in_general": "The crystal is relaxed with density functional theory in VASP, a plane-wave PAW code, using PBEsol, a GGA functional, with spin. DFT starts from a learned potential's guess (PET-MAD or PET-OMat) where that lies near the starting structure, and from the starting structure too where the guess goes far. A few collinear magnetic orders are tried wherever a moment survives, and the relaxation keeps the starting symmetry unless such an order lowers it. All this is at 0 K, for perfectly ordered crystals, without zero-point energy, spin–orbit coupling, a Hubbard U or long-range dispersion forces. VASP gives the energies, forces and stresses, and our own optimiser moves the atoms and the cell, with the stress corrected for the finite cutoff."}, "caution": "Some of these results are doubtful; see the notes after them.", "structure": {"cell": {"a": 4.709, "b": 5.699, "c": 4.967, "beta": 91.03}, "sites": [["Mn", "2e", 0, 0.1715, 0.25], ["W", "2f", 0.5, 0.6758, 0.25], ["O", "4g", 0.2408, 0.1253, 0.6001], ["O", "4g", 0.2836, 0.3921, 0.0652]], "relaxed_in": "PBEsol", "starting_structure": "a measured one from the Crystallography Open Database", "before_relaxation": {"space_group": "P2/c", "cell": {"a": 4.828, "b": 5.761, "c": 4.997, "beta": 91.14}, "sites": [["Mn", "2e", 0, 0.1849, 0.25], ["W", "2f", 0.5, 0.68, 0.25], ["O", "4g", 0.25, 0.125, 0.608], ["O", "4g", 0.289, 0.398, 0.059]]}}, "values": {"volume_Å3_per_atom": 11.11, "density_g_per_cm3": 7.54, "formation_energy_eV_per_atom": -1.982, "band_gap_eV": 1.1, "least_direct_gap_eV": 1.14, "magnetic_order": "antiferromagnetic", "net_spin_moment_μB_per_formula_unit": 0.0, "largest_atomic_spin_moment_μB": 3.84}, "measured": ["Measured at an unlisted temperature: a = 4.828 Å, b = 5.761 Å, c = 4.997 Å and β = 91.14° (Zeitschrift für Kristallographie 207, 193, 1993; COD 9013908). The relaxed volume is 4.1% smaller. In the measured cell, the relaxed fractional coordinates put every atom within 0.08 Å of its measured place."], "notes_on_the_results": {"notes": ["Relaxed MnWO₄: space group P2/c, 12 atoms in the primitive cell, 11.11 Å³ per atom, 7.54 g/cm³", "Neighbours: Mn has 6 O (2 at 2.06, 2 at 2.08 and 2 at 2.17 Å) [MnO₆ octahedron, angles 78 to 105°]. W has 6 O (2 at 1.82, 2 at 1.92 and 2 at 2.11 Å) [WO₆ octahedron, uneven bonds, angles 76 to 103°]. O1 has 1 W at 1.82 Å and 2 Mn at 2.08 and 2.17 Å. O2 has 2 W at 1.92 and 2.11 Å and 1 Mn at 2.06 Å. The shortest Mn–Mn distance is 3.16 Å, W–W 3.19 Å and Mn–W 3.50 Å.", "Formation energy: −1.982 eV per atom, from α-Mn (space group I-43m, taken as ferrimagnetic, unlike the real metal), bcc W (space group Im-3m) and O₂ molecules.", "Magnetism: antiferromagnetic, with no net moment. Spins are opposed in half of the Mn–Mn pairs at 3.16 Å and in half at 4.49 Å. The moments within atomic spheres, whose radii are about 0.4 of each atom's shortest bond and so grow with it, are Mn ±3.84 μB.", "This is the lowest state found from 14 collinear starts. On the structure relaxed from parallel spins, rougher runs with fewer k-points give the states these energies in meV per Mn, by the share of Mn–Mn pairs that are opposed: this order (half at 3.20 Å and half at 4.73 Å), −59; none at 3.20 Å and all at 4.73 Å, −57; all at 3.20 Å and all at 4.73 Å, −52; half at 3.20 Å and none at 4.73 Å, −51; parallel, 0. With each relaxed and with the full k-points, this state lies 62 meV per Mn below parallel spins. The list leaves out further states, from −51 up.", "This order shifts atoms by up to 0.01 Å, which is averaged out in the structure above.", "Band gap (PBEsol): 1.10 eV, indirect. The least direct gap is 1.14 eV. That is in the zone of the magnetic cell, which is 4 times as large as the crystal's primitive cell and folds its bands."]}, "run_times": {"this_calculation": ["VASP, PBEsol single point, 9 runs (12 atoms, spin-polarised): from 64 s to 3.8 min (both of those: 72 k-points, light settings) on 16 vCPUs, summing to 16 min.", "VASP, PBEsol single point, 14 runs (spin-polarised): from 1.9 min (24 atoms, 36 k-points, light settings) to 34 min (48 atoms, 36 k-points) on 32 vCPUs, summing to 86 min.", "The learned potential PET-OMat, finite-difference Hessian to precondition DFT's relaxation, 3 runs: from 9 s (24 atoms) to 11 s (48 atoms) on 4 vCPUs (AMD EPYC), summing to 31 s.", "VASP, PBEsol relaxation (12 atoms, 72 k-points, spin-polarised, 4 steps): 3.1 min on 16 vCPUs (AMD EPYC).", "VASP, PBEsol relaxation, 2 runs (spin-polarised): 5.9 min (24 atoms, 16 k-points, 4 steps) and 28 min (48 atoms, 12 k-points, 7 steps) on 32 vCPUs (AMD EPYC).", "VASP, PBEsol single point with band energies (48 atoms, 36 k-points, bands at 123 k-points, spin-polarised): 2.2 h on 32 vCPUs (Intel Xeon).", "Together these used 140 vCPU-hours."]}}